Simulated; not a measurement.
{"formula": "CuGa2O4", "space_group": "P4_122", "property": "effective masses", "method": {"name": "r²SCAN without spin–orbit coupling or phonons, as the bare bands' conductivity masses, averaged over each edge's carriers at 300 K", "program": "The DFT code and BoltzTraP2 26.3.1"}, "notes": ["A carrier's mass is the harmonic mean over directions.", "The distance to the next band is the least at one k-point, among the states within 0.1 eV of the edge.", "The moments are held in their order, which a real crystal may have lost at 300 K. Another order, even of nearly the same energy, can halve or double a heavy mass.", "Values are capped at 50 mₑ. A heavier mass is only rough, and the interpolation's noise can make it far too light.", "The remaining notes are on the crystal's structure and ground state.", "r²SCAN can choose the wrong magnetic order, or give one to a crystal that really has none."], "caution": "Some of these results are doubtful; see the notes after them.", "structure": {"cell": {"a": 5.744, "c": 8.684}, "sites": [["Cu", "4a", 0, 0.2407, 0], ["Ga", "4b", 0.5, 0.2415, 0], ["Ga", "4c", 0.2552, 0.2552, 0.375], ["O", "8d", 0.0149, 0.2569, 0.7391], ["O", "8d", 0.257, 0.4832, 0.9901]], "relaxed_in": "r²SCAN", "starting_structure": "a calculated one from the Open Quantum Materials Database"}, "values": {"electron_mass_mₑ": 14, "electron_masses_by_direction_mₑ": {"in the ab plane": 9.4, "along c": "over 50"}, "electron_density_of_states_mass_mₑ": 24, "effective_density_of_conduction_states_at_300_K_per_cm3": 3e+21, "distance_to_the_next_conduction_band_of_its_spin_eV": 0.0, "hole_mass_mₑ": 43, "hole_masses_by_direction_mₑ": {"in the ab plane": "over 50", "along c": 23}, "hole_density_of_states_mass_mₑ": 33, "effective_density_of_valence_states_at_300_K_per_cm3": 4.7e+21, "distance_to_the_next_valence_band_of_its_spin_eV": 0.0}, "ground_state": {"method": "r²SCAN", "program": "dft", "energy_above_hull_meV_per_atom": 41, "magnetic_order": "antiferromagnetic"}, "notes_on_the_results": {"notes": ["Electrons: 9.37 mₑ in the ab plane and 400 along c, with a harmonic mean of 13.9. Their density-of-states mass, with all bands and valleys, is 24.1 mₑ. Two bands of one spin meet at the edge, to within 5 meV.", "Holes: 74 mₑ in the ab plane and 23.2 along c, with a harmonic mean of 42.8. Their density-of-states mass, with all bands and valleys, is 32.7 mₑ. At the edge's own wavevector, the next band of its spin lies 0.02 eV lower. Among the states within 0.1 eV of the edge, that vertical distance falls to zero.", "The gap of these bands, 1.13 eV, is well under HSE06's, 3.51, but HSE06 can overstate the gaps of such compounds, so either may be the nearer.", "The magnetic cell is twice as large as the crystal's primitive cell. That folds the bands, so the next band can be the same one, brought from another wavevector.", "A check of the slopes at some points suggests that the interpolation makes the holes about 8% too heavy.", "The remaining notes are on the crystal's structure and ground state.", "Another structure of this formula, one from the Materials Project in space group Imma, lies 6 meV per atom below the crystal.", "Without a U, the gap in r²SCAN of a compound with moments on an open d shell can be several times too narrow."], "on_the_method": {"known_error": "We have no test on magnets or on bands as narrow as its electrons' and holes', whose masses depend strongly on the functional, and whose real carriers often hop as small polarons."}}, "run_times": {"this_property": ["r²SCAN single point with band energies, 7 runs (56 atoms, 96 k-points, spin-polarised): from 40 s (bands at 2 k-points) to 6.1 min (bands at 160 k-points) on 16 vCPUs (AMD EPYC), summing to 28 min.", "BoltzTraP2, band interpolation and Boltzmann transport (56 atoms, 16 bands, 78 irreducible k-points): 3 s on 4 vCPUs (AMD EPYC).", "Together these used 7.4 vCPU-hours."]}}